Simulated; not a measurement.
{"material": "amorphous Si₆₁Y₃₉ oxynitride with 17% N", "nominal_atomic_percent": {"N": 10.62, "O": 51.84, "Si": 22.9, "Y": 14.64}, "how_its_cells_were_made": "The learned potential PET-MAD-S 1.6 cooled 6 melts of about 100 atoms (starting temperature 3900 to 4300 K) at 87 to 95 K/ps, with its pressure corrected to DFT's, to 45% of their starting temperature, and then to 300 K in a few ps. VASP, in r²SCAN+rVV10 without spin, then relaxed each glass's atoms and volume at 0 K. Springs kept the hot anions from pairing. So fast a quench leaves more disorder than a real glass has, and the composition may really crystallise or unmix.", "cell": "Number 6 of 6. One cell's values scatter about the glass's.", "atoms_in_the_cell": {"N": 11, "O": 52, "Si": 23, "Y": 15}, "structure": {"method": "A learned potential's quench, last relaxed in r²SCAN+rVV10 by our DFT code.", "cubic_cell_side_angstrom": 10.883, "positions_angstrom": {"N": [[6.13, 0.37, 5.82], [7.4, 2.92, 6.73], [2.55, 9.65, 1.93], [7.12, 8.91, 5.14], [3.73, 8.72, 10.4], [10.67, 7.28, 1.71], [6.41, 8.74, 9.22], [8.92, 6.91, 3.87], [2.69, 6.89, 1.41], [8.97, 7.2, 9.17], [2.23, 7.12, 5.77]], "O": [[9.11, 7.53, 6.53], [4.34, 0.51, 0.71], [0.14, 2.63, 0.38], [6.94, 6.34, 5.9], [0.92, 3.98, 9.16], [10.25, 4.38, 2.97], [1.5, 10.54, 10.14], [6.02, 2.51, 2.58], [0.94, 9.76, 6.19], [4.54, 7.17, 4.49], [3.03, 2.41, 9.66], [6.65, 3.13, 10.31], [1.49, 2.21, 4.68], [9.31, 0.72, 1.73], [1.77, 1.16, 1.82], [1.09, 4.91, 0.86], [0.66, 8.36, 4.05], [6.69, 6.0, 10.37], [1.72, 8.65, 8.51], [7.98, 8.42, 0.42], [1.79, 2.0, 7.2], [3.7, 10.54, 8.39], [9.56, 4.57, 10.54], [8.71, 10.47, 6.69], [4.89, 8.27, 1.89], [8.87, 9.89, 9.27], [6.81, 0.74, 8.31], [10.25, 2.82, 6.35], [5.94, 4.96, 3.49], [9.12, 4.91, 7.5], [7.25, 0.58, 10.71], [3.19, 9.62, 5.03], [4.02, 0.77, 3.25], [10.76, 5.73, 5.18], [2.06, 5.14, 3.85], [8.56, 4.36, 4.97], [6.95, 10.16, 2.46], [4.85, 2.14, 7.44], [4.18, 5.3, 6.41], [4.54, 7.78, 7.16], [9.59, 9.42, 2.82], [1.62, 4.36, 6.31], [7.83, 4.31, 1.66], [4.81, 4.68, 9.32], [0.79, 6.98, 10.29], [4.57, 2.67, 4.87], [2.75, 6.2, 8.69], [3.49, 3.33, 2.55], [9.33, 1.53, 9.36], [0.23, 6.72, 7.76], [5.27, 4.61, 1.09], [8.43, 0.42, 4.23]], "Si": [[2.73, 9.65, 9.4], [8.47, 10.65, 2.75], [3.17, 0.32, 1.83], [7.67, 10.51, 5.45], [1.77, 8.75, 5.24], [7.93, 7.42, 5.3], [8.12, 0.48, 9.33], [5.95, 4.57, 10.44], [9.47, 6.44, 7.79], [3.38, 8.38, 1.17], [8.01, 8.45, 9.66], [9.61, 5.29, 4.11], [8.86, 3.67, 6.45], [3.93, 6.85, 5.98], [0.96, 2.84, 6.07], [6.36, 1.66, 6.94], [0.21, 4.14, 10.59], [4.54, 2.36, 3.29], [1.47, 5.66, 5.25], [1.12, 6.59, 0.97], [10.21, 7.92, 3.19], [1.43, 7.06, 8.81], [6.36, 4.08, 2.23]], "Y": [[4.97, 1.64, 9.76], [4.85, 6.98, 9.24], [5.64, 9.6, 7.41], [3.35, 0.99, 5.81], [6.04, 9.65, 0.5], [0.45, 10.28, 1.35], [3.9, 5.71, 2.82], [3.03, 4.06, 8.17], [1.05, 1.7, 9.36], [8.65, 2.53, 0.47], [6.05, 4.44, 5.61], [10.25, 9.24, 7.48], [8.68, 6.3, 0.62], [1.24, 3.24, 2.61], [5.2, 9.24, 3.87]]}}, "density": {"method": "The volume that VASP's r²SCAN+rVV10 gave after the learned potential's quench.", "known_error": "It was 4% from the measured density (root mean square) in 45 oxide glasses and dense films.", "g_per_cm3": 3.82}, "thermal_conductivity": {"method": "Calculated by the harmonic theory of Allen and Feldman, in r²SCAN+rVV10 without spin, by our plane-wave PAW DFT code. That relaxed the cell's atoms again at its volume, to 0.003 eV/Å, and found its force constants by perturbation theory, at 500 eV and Γ. They were interpolated to 4×4×4 wavevectors, with the long-ranged forces of the Born charges. A mode's diffusivity sums its couplings to the others by the heat flux, and we gave that sum's delta function a Gaussian's standard deviation of 1.3 meV, which is four spacings of the lower half of the modes. The modes have Bose–Einstein statistics, and the structure is frozen at every temperature. Anharmonicity, the long free paths of sound waves, any electrons' heat and a film's interfaces are left out.", "known_error": "It usually reads low, and it failed its check on films. For about 55 bulk oxide glasses at room temperature, it gave a median 0.8 of the measured value, and 0.65 to 1.1 for eight in ten. About a quarter of those were measured as diffusivities, which we multiplied by our own heat capacities. For 19 oxide and nitride films the median was 0.8 too, but that range was 0.5 to 1.6, and it predicted the changes between one laboratory's films no better than assuming none. In–Zn and In–Ga–Zn oxides read 0.45 to 0.75, and no oxide of Hf or Zr could be checked. Other temperatures are nearly unchecked, and the cold values can be much lower still, as Si₃N₄'s was at 100 K.", "at_300_k_w_per_m_k": 0.768, "along_x_y_and_z_at_300_k_w_per_m_k": [0.784, 0.799, 0.722], "by_temperature_w_per_m_k": {"100 K": 0.39, "150 K": 0.538, "200 K": 0.641, "250 K": 0.714, "300 K": 0.768, "400 K": 0.842, "500 K": 0.886, "600 K": 0.915}}, "dielectric_response": {"method": "Perturbation theory in r²SCAN+rVV10 by our DFT code, on a shifted 2×2×2 mesh, with the ions' part from the harmonic modes at Γ. One soft mode can dominate that part in a cell.", "known_error": "These weren't themselves checked against measurements. In 356 oxide cells both constants were a median 2% above those of a method in VASP, whose static constant erred by about 25% against measured oxides. That one was 1.6 to 1.8 times too high for five of nine films with much La or Zr, and only 0.4 to 0.6 of the four highest measured constants, those of Nb₂O₅, SrTa₂O₆, LaLuO₃ and a bismuth borate.", "electronic_dielectric_constant": 3.3, "static_dielectric_constant": 11.0, "mean_born_charges_e": {"N": -2.35, "O": -2.0, "Si": 3.23, "Y": 3.71}}, "run_times": ["r²SCAN+rVV10 relaxation, perturbation theory with a field and Allen–Feldman sums in our DFT code (101 atoms): 462 s on 16 vCPUs (AMD EPYC)."]}